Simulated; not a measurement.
{"formula": "KNdS2", "space_group": "R-3m", "property": "electric field gradients and quadrupole couplings", "method": {"name": "r²SCAN+rVV10", "program": "our DFT code", "known_error": "In our tests on 74 crystals, 83 quadrupole couplings of various elements lay typically 10% from the measured ones, and within 25% four times in five, though small ones can be far off."}, "notes": ["The gradients are for atoms at rest. Vzz is the tensor's principal value of largest size. A coupling is the size of eQVzz/h, for the isotope's tabulated quadrupole moment Q (Stone, IAEA, INDC(NDS)-0833, 2021).", "Any hyperfine field from the 4f moments of Nd is left out.", "The remaining notes are on the crystal's structure and ground state.", "Nd is calculated as trivalent, with its 4f electrons held in the core, so their moment and levels are left out. Its PAW file is pslibrary's, regenerated with an added f projector that was set by agreement with VASP.", "The gap in r²SCAN+rVV10 is usually too narrow, but the 4f levels that are left out, above all Pr's and Tb's, can really lie inside a wide gap, and make the real one narrower still."], "caution": "The crystal's structure or ground state is in some doubt; see the notes after the results.", "structure": {"cell": {"a": 4.17, "c": 21.857}, "sites": [["K", "3a", 0, 0, 0], ["Nd", "3b", 0, 0, 0.5], ["S", "6c", 0, 0, 0.237]], "relaxed_in": "r²SCAN+rVV10", "starting_structure": "a measured one from the Crystallography Open Database"}, "values": {"sites": {"K": {"Vzz_1e21_V_per_m2": -1.32, "asymmetry": 0.0, "Vzz_axis": "along c", "isotope": "39K", "quadrupole_coupling_size_MHz": 1.92, "highest_NQR_line_MHz": 0.961}, "Nd": {"Vzz_1e21_V_per_m2": null}, "S": {"Vzz_1e21_V_per_m2": 0.089, "asymmetry": 0.0, "isotope": "33S", "quadrupole_coupling_size_MHz": 0.15, "highest_NQR_line_MHz": 0.075}}}, "ground_state": {"method": "r²SCAN+rVV10", "program": "our DFT code", "energy_above_hull_meV_per_atom": 0, "magnetic_order_without_4f_moments": "none"}, "notes_on_the_results": {"notes": ["In 10²¹ V/m², Vzz comes out as +4.05 (asymmetry 0.00) at Nd. That isn't given as a value, since the 4f electrons are frozen as a round shell, which leaves out their own gradient.", "The remaining notes are on the crystal's structure and ground state.", "Learned potentials relaxed some other structures of this formula and put them higher, and DFT didn't calculate them, so one may still be lower."]}, "run_times": {"this_property": ["Our DFT code, r²SCAN+rVV10 single point with electric field gradients (4 atoms, 392 k-points): 8 s on 4 vCPUs (AMD EPYC)."]}}